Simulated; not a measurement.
{"formula": "CaIn3Bi4", "space_group": "C2/m", "property": "plasma frequency and Fermi velocity", "method": {"name": "r²SCAN+rVV10", "program": "The DFT code and BoltzTraP2 26.3.1", "known_error": "In our tests on 28 metals, its plasma frequencies missed the measured ones by 13% in the median and were mostly too high, most of all in the magnets Fe and FeSn, at 1.7 and 2.6 times the measured."}, "notes": ["BoltzTraP2 interpolated the bands from 5728 irreducible k-points. The sums over the Fermi surface are at 300 K, without spin–orbit coupling. The plasma frequency is Drude's, unscreened. All electrons are taken to have one mean free path λ, which isn't calculated. Correlations that make electrons heavier are left out."], "values": {"plasma_frequency_eV": 5.69, "rms_fermi_velocity_1e5_m_per_s": 8.94, "resistivity_times_mean_free_path_1e-16_ohm_m2": 14.6, "lowest_plasma_frequency_eV": 4.16, "highest_plasma_frequency_eV": 6.69, "resistivity_times_mean_free_path_along_best_axis_1e-16_ohm_m2": 11.2, "resistivity_times_mean_free_path_along_worst_axis_1e-16_ohm_m2": 22.5}, "structure": {"cell": {"a": 11.103, "b": 4.735, "c": 9.865, "beta": 115.57}, "sites": [["Ca", "2a", 0, 0, 0], ["In", "2c", 0, 0, 0.5], ["In", "4i", 0.4972, 0, 0.2626], ["Bi", "4i", 0.245, 0, 0.3684], ["Bi", "4i", 0.2538, 0, 0.8818]], "relaxed_in": "r²SCAN+rVV10", "starting_structure": "a calculated one from the Alexandria database"}, "ground_state": {"method": "r²SCAN+rVV10", "program": "dft", "energy_above_hull_meV_per_atom": 101, "magnetic_order": "none"}, "notes_on_the_results": {"notes": ["The plasma frequency is 6.69 eV at 10° from c, 5.92 along b and 4.16 at 10° from the normal to the bc plane, with a root mean square of 5.69. On their own k-mesh, these sums have 0.45 states per eV and atom at the Fermi level.", "The resistivity times λ is 11.2 × 10⁻¹⁶ Ω m² at 13° from c, 13.9 along b and 22.5 at 13° from the normal to the bc plane, with a harmonic mean of 14.6."]}, "run_times": {"this_property": ["r²SCAN+rVV10 single point with band energies, 11 runs (8 atoms, 240 k-points): from 11 s (bands at 104 k-points) to 51 s (bands at 1,876 k-points) on 16 vCPUs (AMD EPYC), summing to 5.4 min.", "BoltzTraP2, band interpolation and Boltzmann transport, 4 runs (8 atoms, 6 bands): from 10 s (104 irreducible k-points) to 27 s (1,876 irreducible k-points) on 4 vCPUs (AMD EPYC), summing to 64 s.", "BoltzTraP2, band interpolation and Boltzmann transport (8 atoms, 6 bands, 5,728 irreducible k-points): 2.1 min on 32 vCPUs (AMD EPYC).", "Together these used 2.6 vCPU-hours."]}}